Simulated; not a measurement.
{"material": "amorphous LaPO₄ on GaN", "family": "amorphous insulators on GaN and silicon carbide", "design": {"channel": "GaN", "host": "P", "guest": "La", "share": 0.5, "nitrogen": 0}, "what": "one periodic stack of amorphous LaPO₄ and GaN(0001), with two interfaces", "formula": "Ga120La18H18N120O81P18", "method": "Quenched from the melt with the learned potential PET-MAD, and partly relaxed in r²SCAN with the channel's inner planes held. The barriers use this stack's line-up, HSE06 edges for the channel, and dielectric-dependent PBE0 edges for the vibrating glass. The channel is two mirrored halves, whose backs are capped with hydrogen and face each other across a gap.", "check_against_measurements": {"summary": "Barriers for holes were compared with 18 photoemission values from three groups, mostly of simple oxides on GaN. A change of insulator within one group's values was 0.63 eV off, against 1.03 eV for predicting no change, but among the metal oxides alone it was hardly better than predicting no change. Barriers for electrons failed the same check (1.6 eV off, no better than no change), and oxynitrides, the interface's own dipole and the other properties are unchecked.", "properties": {"barrier for holes": {"bar": "missed, with an error in a change of 0.63 eV, where 0.5 was allowed and predicting no change gives 1.03", "least_change_taken_as_resolved": "0.65 eV"}}, "failed": {"barrier for electrons": "an error in a change of 1.63 eV, against a bar of 0.50 and 1.60 for predicting no change"}}, "known_limit": "Against 12 measured cases on GaN and SiC, ten of this method's conduction edges were within about 0.8 eV, as often high as low. MgO's was about 3 eV too low, and that of an oxide of Al and Ti 1.5 eV too high. So a change in the barrier for electrons between insulators was no better than predicting none.", "caveats": ["By our own rule, a cell is partly crystallised if its cations' strongest Bragg peak is over half a perfect crystal's. Glassy ones have 0.15 to 0.4 of it, and some lie between.", "The hybrid's gaps of these glasses can miss those of real films by about 2 eV either way. Silica's is 9.9 eV against a measured 8.9 (Afanas'ev and Stesmans, 2000), and MgO's barriers on GaN are 2.3 eV for holes and 0.1 for electrons, against a measured 1.2 and 2.8 (Supardan and colleagues, 2019)."], "against_photoemission": "This very pair wasn't compared. In the check's La₂O₃ on GaN, the barrier for holes is 0.97 eV below one group's measured value. This design may miss by another amount.", "quench_ps": 13.8, "partly_crystallised": false, "strongest_bragg_peak_of_the_cations": 0.265, "barriers_ev": {"electrons": 3.309, "holes": 1.032}, "r2scan_gap_at_one_k_point_ev": 1.662, "largest_force_left_ev_angstrom": 0.092, "structure_from_learned_potential": {"lattice_angstrom": [[9.567, 5.524, 0.0], [-9.567, 5.524, 0.0], [0.0, 0.0, 46.888]], "sites_fractional": [["Ga", 0.9985, 0.4948, 0.5997], ["Ga", 0.1648, 0.8269, 0.5986], ["Ga", 0.003, 0.0045, 0.6022], ["Ga", 0.1675, 0.335, 0.6004], ["Ga", 0.3372, 0.6657, 0.5987], ["Ga", 0.3339, 0.1669, 0.5944], ["Ga", 0.4955, 0.4925, 0.5998], ["Ga", 0.6653, 0.8369, 0.5994], ["Ga", 0.4999, 0.9981, 0.5978], ["Ga", 0.6656, 0.3314, 0.5971], ["Ga", 0.834, 0.6669, 0.592], ["Ga", 0.8316, 0.165, 0.5969], ["N", 0.1658, 0.6622, 0.5846], ["N", 0.3322, 0.9962, 0.5849], ["N", 0.1658, 0.1669, 0.585], ["N", 0.3352, 0.4972, 0.585], ["N", 0.5017, 0.8342, 0.5839], ["N", 0.5018, 0.3341, 0.583], ["N", 0.6635, 0.6658, 0.5875], ["N", 0.8356, 0.9982, 0.5854], ["N", 0.6658, 0.1662, 0.5841], ["N", 0.832, 0.4989, 0.5847], ["N", 0.0001, 0.8361, 0.5854], ["N", 0.9986, 0.3297, 0.5847], ["Ga", 0.1667, 0.6657, 0.5434], ["Ga", 0.3335, 0.9989, 0.5428], ["Ga", 0.1654, 0.1671, 0.5434], ["Ga", 0.3329, 0.4991, 0.5435], ["Ga", 0.4998, 0.8331, 0.5429], ["Ga", 0.5005, 0.3342, 0.5421], ["Ga", 0.6641, 0.6665, 0.543], ["Ga", 0.8343, 0.9997, 0.5436], ["Ga", 0.6665, 0.1662, 0.5426], ["Ga", 0.8339, 0.4984, 0.5424], ["Ga", 0.0021, 0.8363, 0.5429], ["Ga", 0.0004, 0.3331, 0.5433], ["N", 0.0, 0.5, 0.5294], ["N", 0.1667, 0.8333, 0.5294], ["N", 0.0, 0.0, 0.5294], ["N", 0.1667, 0.3333, 0.5294], ["N", 0.3333, 0.6667, 0.5294], ["N", 0.3333, 0.1667, 0.5294], ["N", 0.5, 0.5, 0.5294], ["N", 0.6667, 0.8333, 0.5294], ["N", 0.5, 0.0, 0.5294], ["N", 0.6667, 0.3333, 0.5294], ["N", 0.8333, 0.6667, 0.5294], ["N", 0.8333, 0.1667, 0.5294], ["Ga", 0.0, 0.5, 0.4876], ["Ga", 0.1667, 0.8333, 0.4876], ["Ga", 0.0, 0.0, 0.4876], ["Ga", 0.1667, 0.3333, 0.4876], ["Ga", 0.3333, 0.6667, 0.4876], ["Ga", 0.3333, 0.1667, 0.4876], ["Ga", 0.5, 0.5, 0.4876], ["Ga", 0.6667, 0.8333, 0.4876], ["Ga", 0.5, 0.0, 0.4876], ["Ga", 0.6667, 0.3333, 0.4876], ["Ga", 0.8333, 0.6667, 0.4876], ["Ga", 0.8333, 0.1667, 0.4876], ["N", 0.1667, 0.6667, 0.474], ["N", 0.3333, 1.0, 0.474], ["N", 0.1667, 0.1667, 0.474], ["N", 0.3333, 0.5, 0.474], ["N", 0.5, 0.8333, 0.474], ["N", 0.5, 0.3333, 0.474], ["N", 0.6667, 0.6667, 0.474], ["N", 0.8333, 1.0, 0.474], ["N", 0.6667, 0.1667, 0.474], ["N", 0.8333, 0.5, 0.474], ["N", 0.0, 0.8333, 0.474], ["N", 1.0, 0.3333, 0.474], ["Ga", 0.1667, 0.6667, 0.4322], ["Ga", 0.3333, 1.0, 0.4322], ["Ga", 0.1667, 0.1667, 0.4322], ["Ga", 0.3333, 0.5, 0.4322], ["Ga", 0.5, 0.8333, 0.4322], ["Ga", 0.5, 0.3333, 0.4322], ["Ga", 0.6667, 0.6667, 0.4322], ["Ga", 0.8333, 1.0, 0.4322], ["Ga", 0.6667, 0.1667, 0.4322], ["Ga", 0.8333, 0.5, 0.4322], ["Ga", 0.0, 0.8333, 0.4322], ["Ga", 1.0, 0.3333, 0.4322], ["N", 0.0, 0.5, 0.4186], ["N", 0.1667, 0.8333, 0.4186], ["N", 0.0, 0.0, 0.4186], ["N", 0.1667, 0.3333, 0.4186], ["N", 0.3333, 0.6667, 0.4186], ["N", 0.3333, 0.1667, 0.4186], ["N", 0.5, 0.5, 0.4186], ["N", 0.6667, 0.8333, 0.4186], ["N", 0.5, 0.0, 0.4186], ["N", 0.6667, 0.3333, 0.4186], ["N", 0.8333, 0.6667, 0.4186], ["N", 0.8333, 0.1667, 0.4186], ["Ga", 0.0, 0.5, 0.3768], ["Ga", 0.1667, 0.8333, 0.3768], ["Ga", 0.0, 0.0, 0.3768], ["Ga", 0.1667, 0.3333, 0.3768], ["Ga", 0.3333, 0.6667, 0.3768], ["Ga", 0.3333, 0.1667, 0.3768], ["Ga", 0.5, 0.5, 0.3768], ["Ga", 0.6667, 0.8333, 0.3768], ["Ga", 0.5, 0.0, 0.3768], ["Ga", 0.6667, 0.3333, 0.3768], ["Ga", 0.8333, 0.6667, 0.3768], ["Ga", 0.8333, 0.1667, 0.3768], ["N", 0.1667, 0.6667, 0.3632], ["N", 0.3333, 1.0, 0.3632], ["N", 0.1667, 0.1667, 0.3632], ["N", 0.3333, 0.5, 0.3632], ["N", 0.5, 0.8333, 0.3632], ["N", 0.5, 0.3333, 0.3632], ["N", 0.6667, 0.6667, 0.3632], ["N", 0.8333, 1.0, 0.3632], ["N", 0.6667, 0.1667, 0.3632], ["N", 0.8333, 0.5, 0.3632], ["N", 0.0, 0.8333, 0.3632], ["N", 1.0, 0.3333, 0.3632], ["H", 0.3333, 1.0, 0.3414], ["H", 0.1667, 0.1667, 0.3414], ["H", 0.3333, 0.5, 0.3414], ["H", 0.5, 0.8333, 0.3414], ["H", 0.6667, 0.6667, 0.3414], ["H", 0.6667, 0.1667, 0.3414], ["H", 0.8333, 0.5, 0.3414], ["H", 0.0, 0.8333, 0.3414], ["H", 1.0, 0.3333, 0.3414], ["Ga", 0.0063, 0.5038, 0.0035], ["Ga", 0.1675, 0.831, 0.0018], ["Ga", 0.0113, 0.9991, 0.998], ["Ga", 0.1592, 0.3268, 0.9989], ["Ga", 0.3364, 0.6663, 0.0032], ["Ga", 0.3401, 0.1713, 0.0028], ["Ga", 0.5025, 0.4977, 0.0006], ["Ga", 0.6708, 0.838, 0.002], ["Ga", 0.5007, 0.9988, 0.0016], ["Ga", 0.6687, 0.3336, 0.0014], ["Ga", 0.8388, 0.6651, 0.9972], ["Ga", 0.8348, 0.1661, 0.9999], ["N", 0.1715, 0.668, 0.0164], ["N", 0.3345, 0.0002, 0.0136], ["N", 0.1708, 0.1682, 0.0134], ["N", 0.3314, 0.4938, 0.0123], ["N", 0.5027, 0.8329, 0.015], ["N", 0.5057, 0.3362, 0.0157], ["N", 0.6703, 0.6681, 0.0118], ["N", 0.843, 0.0028, 0.0129], ["N", 0.6676, 0.1669, 0.0141], ["N", 0.8357, 0.4999, 0.0134], ["N", 0.0005, 0.8291, 0.0139], ["N", 0.9981, 0.3327, 0.0141], ["Ga", 0.1672, 0.6672, 0.057], ["Ga", 0.3334, 0.9997, 0.0558], ["Ga", 0.1664, 0.1665, 0.0553], ["Ga", 0.3327, 0.498, 0.0552], ["Ga", 0.5006, 0.8335, 0.0564], ["Ga", 0.501, 0.3339, 0.0565], ["Ga", 0.6679, 0.6668, 0.0548], ["Ga", 0.8358, 0.0011, 0.055], ["Ga", 0.6673, 0.1672, 0.0557], ["Ga", 0.8333, 0.5007, 0.0554], ["Ga", 0.9994, 0.8326, 0.0552], ["Ga", 0.9996, 0.3328, 0.0558], ["N", 0.0, 0.5, 0.069], ["N", 0.1667, 0.8333, 0.069], ["N", 0.0, 0.0, 0.069], ["N", 0.1667, 0.3333, 0.069], ["N", 0.3333, 0.6667, 0.069], ["N", 0.3333, 0.1667, 0.069], ["N", 0.5, 0.5, 0.069], ["N", 0.6667, 0.8333, 0.069], ["N", 0.5, 0.0, 0.069], ["N", 0.6667, 0.3333, 0.069], ["N", 0.8333, 0.6667, 0.069], ["N", 0.8333, 0.1667, 0.069], ["Ga", 0.0, 0.5, 0.1108], ["Ga", 0.1667, 0.8333, 0.1108], ["Ga", 0.0, 0.0, 0.1108], ["Ga", 0.1667, 0.3333, 0.1108], ["Ga", 0.3333, 0.6667, 0.1108], ["Ga", 0.3333, 0.1667, 0.1108], ["Ga", 0.5, 0.5, 0.1108], ["Ga", 0.6667, 0.8333, 0.1108], ["Ga", 0.5, 0.0, 0.1108], ["Ga", 0.6667, 0.3333, 0.1108], ["Ga", 0.8333, 0.6667, 0.1108], ["Ga", 0.8333, 0.1667, 0.1108], ["N", 0.1667, 0.6667, 0.1244], ["N", 0.3333, 1.0, 0.1244], ["N", 0.1667, 0.1667, 0.1244], ["N", 0.3333, 0.5, 0.1244], ["N", 0.5, 0.8333, 0.1244], ["N", 0.5, 0.3333, 0.1244], ["N", 0.6667, 0.6667, 0.1244], ["N", 0.8333, 1.0, 0.1244], ["N", 0.6667, 0.1667, 0.1244], ["N", 0.8333, 0.5, 0.1244], ["N", 0.0, 0.8333, 0.1244], ["N", 1.0, 0.3333, 0.1244], ["Ga", 0.1667, 0.6667, 0.1662], ["Ga", 0.3333, 1.0, 0.1662], ["Ga", 0.1667, 0.1667, 0.1662], ["Ga", 0.3333, 0.5, 0.1662], ["Ga", 0.5, 0.8333, 0.1662], ["Ga", 0.5, 0.3333, 0.1662], ["Ga", 0.6667, 0.6667, 0.1662], ["Ga", 0.8333, 1.0, 0.1662], ["Ga", 0.6667, 0.1667, 0.1662], ["Ga", 0.8333, 0.5, 0.1662], ["Ga", 0.0, 0.8333, 0.1662], ["Ga", 1.0, 0.3333, 0.1662], ["N", 0.0, 0.5, 0.1798], ["N", 0.1667, 0.8333, 0.1798], ["N", 0.0, 0.0, 0.1798], ["N", 0.1667, 0.3333, 0.1798], ["N", 0.3333, 0.6667, 0.1798], ["N", 0.3333, 0.1667, 0.1798], ["N", 0.5, 0.5, 0.1798], ["N", 0.6667, 0.8333, 0.1798], ["N", 0.5, 0.0, 0.1798], ["N", 0.6667, 0.3333, 0.1798], ["N", 0.8333, 0.6667, 0.1798], ["N", 0.8333, 0.1667, 0.1798], ["Ga", 0.0, 0.5, 0.2216], ["Ga", 0.1667, 0.8333, 0.2216], ["Ga", 0.0, 0.0, 0.2216], ["Ga", 0.1667, 0.3333, 0.2216], ["Ga", 0.3333, 0.6667, 0.2216], ["Ga", 0.3333, 0.1667, 0.2216], ["Ga", 0.5, 0.5, 0.2216], ["Ga", 0.6667, 0.8333, 0.2216], ["Ga", 0.5, 0.0, 0.2216], ["Ga", 0.6667, 0.3333, 0.2216], ["Ga", 0.8333, 0.6667, 0.2216], ["Ga", 0.8333, 0.1667, 0.2216], ["N", 0.1667, 0.6667, 0.2352], ["N", 0.3333, 1.0, 0.2352], ["N", 0.1667, 0.1667, 0.2352], ["N", 0.3333, 0.5, 0.2352], ["N", 0.5, 0.8333, 0.2352], ["N", 0.5, 0.3333, 0.2352], ["N", 0.6667, 0.6667, 0.2352], ["N", 0.8333, 1.0, 0.2352], ["N", 0.6667, 0.1667, 0.2352], ["N", 0.8333, 0.5, 0.2352], ["N", 0.0, 0.8333, 0.2352], ["N", 1.0, 0.3333, 0.2352], ["H", 0.3333, 1.0, 0.257], ["H", 0.1667, 0.1667, 0.257], ["H", 0.3333, 0.5, 0.257], ["H", 0.5, 0.8333, 0.257], ["H", 0.6667, 0.6667, 0.257], ["H", 0.6667, 0.1667, 0.257], ["H", 0.8333, 0.5, 0.257], ["H", 0.0, 0.8333, 0.257], ["H", 1.0, 0.3333, 0.257], ["O", 0.9697, 0.5769, 0.703], ["O", 0.0049, 0.5106, 0.8701], ["La", 0.1718, 0.6327, 0.6608], ["O", 0.0564, 0.1554, 0.8555], ["P", 0.5142, 0.3389, 0.9496], ["O", 0.7947, 0.1345, 0.6372], ["O", 0.6072, 0.8559, 0.7847], ["La", 0.2665, 0.0323, 0.779], ["O", 0.0534, 0.911, 0.7144], ["O", 0.558, 0.5239, 0.7642], ["P", 0.9934, 0.8353, 0.8747], ["O", 0.0843, 0.7955, 0.7839], ["O", 0.4072, 0.5991, 0.9047], ["O", 0.5334, 0.4066, 0.8099], ["P", 0.1944, 0.4501, 0.8011], ["O", 0.935, 0.0595, 0.7178], ["O", 0.7373, 0.4545, 0.7766], ["O", 0.1027, 0.4467, 0.7036], ["O", 0.8791, 0.8716, 0.8788], ["La", 0.1238, 0.6847, 0.8225], ["La", 0.2815, 0.5552, 0.7397], ["O", 0.6559, 0.6353, 0.91], ["O", 0.9511, 0.0978, 0.9208], ["O", 0.6737, 0.8773, 0.9621], ["P", 0.7596, 0.9259, 0.7967], ["O", 0.8074, 0.4228, 0.8331], ["La", 0.6018, 0.2282, 0.7176], ["O", 0.652, 0.3469, 0.9608], ["O", 0.2057, 0.7392, 0.7378], ["P", 0.6596, 0.0013, 0.6496], ["O", 0.1889, 0.8019, 0.9631], ["O", 0.4942, 0.3147, 0.9181], ["O", 0.8534, 0.2537, 0.8605], ["O", 0.8504, 0.6582, 0.9582], ["P", 0.482, 0.0218, 0.8321], ["O", 0.0454, 0.9773, 0.9609], ["O", 0.0495, 0.5403, 0.9641], ["La", 0.235, 0.0825, 0.9226], ["O", 0.2942, 0.6738, 0.8546], ["O", 0.3461, 0.919, 0.8162], ["P", 0.4982, 0.3115, 0.6479], ["O", 0.3645, 0.1838, 0.6341], ["O", 0.7013, 0.1395, 0.7493], ["O", 0.5143, 0.5342, 0.8646], ["P", 0.0496, 0.2495, 0.9304], ["O", 0.5734, 0.1501, 0.8139], ["La", 0.4058, 0.8468, 0.8929], ["O", 0.1951, 0.2959, 0.9175], ["O", 0.3528, 0.6717, 0.6365], ["P", 0.0732, 0.0586, 0.7214], ["O", 0.1674, 0.1597, 0.6978], ["P", 0.5817, 0.4068, 0.7797], ["O", 0.2705, 0.4333, 0.8267], ["La", 0.1929, 0.4437, 0.878], ["O", 0.0038, 0.3501, 0.9185], ["O", 0.3874, 0.2038, 0.9638], ["O", 0.3006, 0.2327, 0.8699], ["P", 0.655, 0.0022, 0.9498], ["O", 0.1878, 0.3702, 0.7744], ["O", 0.4939, 0.2672, 0.7641], ["La", 0.8449, 0.844, 0.9327], ["O", 0.068, 0.2602, 0.9637], ["O", 0.983, 0.7471, 0.8499], ["O", 0.1354, 0.9845, 0.8713], ["P", 0.1759, 0.1268, 0.8524], ["O", 0.1545, 0.8212, 0.6373], ["O", 0.1564, 0.3395, 0.6389], ["O", 0.8426, 0.3107, 0.7017], ["O", 0.6702, 0.0149, 0.6819], ["La", 0.8083, 0.2761, 0.7884], ["O", 0.968, 0.4507, 0.7469], ["La", 0.9025, 0.531, 0.9232], ["O", 0.7552, 0.3902, 0.8848], ["O", 0.316, 0.6632, 0.9635], ["O", 0.5184, 0.9845, 0.9624], ["O", 0.387, 0.0006, 0.7365], ["O", 0.0513, 0.4299, 0.8104], ["O", 0.553, 0.9387, 0.8424], ["O", 0.9827, 0.4816, 0.6375], ["La", 0.6994, 0.9393, 0.7326], ["O", 0.2974, 0.8673, 0.6911], ["La", 0.488, 0.6912, 0.8264], ["O", 0.4747, 0.556, 0.7179], ["La", 0.0018, 0.2119, 0.6688], ["O", 0.4493, 0.074, 0.8601], ["O", 0.0256, 0.026, 0.6411], ["La", 0.9513, 0.697, 0.7444], ["O", 0.4989, 0.4467, 0.6392], ["P", 0.8579, 0.3935, 0.8612], ["O", 0.749, 0.8398, 0.8237], ["O", 0.6574, 0.4712, 0.7207], ["La", 0.7982, 0.0214, 0.8619], ["La", 0.198, 1.0, 0.6661], ["O", 0.4803, 0.2722, 0.6792], ["O", 0.5062, 0.4652, 0.9614], ["P", 0.1896, 0.6704, 0.9523], ["P", 0.6059, 0.5676, 0.7305], ["O", 0.1755, 0.6561, 0.9202], ["O", 0.7279, 0.7169, 0.7318], ["O", 0.5301, 0.0032, 0.6378], ["O", 0.3337, 0.9675, 0.9143], ["O", 0.2123, 0.1026, 0.823], ["O", 0.8082, 0.0746, 0.809], ["O", 0.8537, 0.9323, 0.7728], ["O", 0.1405, 0.101, 0.7507], ["O", 0.7791, 0.1388, 0.9612], ["P", 0.5467, 0.6348, 0.8904], ["P", 0.9644, 0.4433, 0.7137], ["O", 0.0069, 0.7798, 0.904], ["O", 0.6477, 0.9869, 0.9178], ["O", 0.6674, 0.8731, 0.6389], ["O", 0.2832, 0.6108, 0.7922], ["P", 0.3334, 0.8567, 0.722], ["La", 0.5421, 0.3297, 0.857], ["O", 0.4425, 0.8075, 0.7245], ["O", 0.632, 0.3173, 0.6365], ["O", 0.5976, 0.7806, 0.8764]]}, "structure_after_r2scan": {"lattice_angstrom": [[9.567, 5.524, 0.0], [-9.567, 5.524, 0.0], [0.0, 0.0, 46.888]], "sites_fractional": [["Ga", 0.0011, 0.4938, 0.6013], ["Ga", 0.1639, 0.8305, 0.5984], ["Ga", 0.9983, 0.001, 0.6006], ["Ga", 0.1653, 0.3299, 0.6005], ["Ga", 0.334, 0.6647, 0.5993], ["Ga", 0.3333, 0.166, 0.5945], ["Ga", 0.4946, 0.4919, 0.5996], ["Ga", 0.6647, 0.8364, 0.5988], ["Ga", 0.4991, 0.9969, 0.5978], ["Ga", 0.6634, 0.3299, 0.5973], ["Ga", 0.8338, 0.6663, 0.5925], ["Ga", 0.8308, 0.1637, 0.5963], ["N", 0.1635, 0.6628, 0.5851], ["N", 0.3333, 0.9969, 0.5845], ["N", 0.1652, 0.1641, 0.5844], ["N", 0.3331, 0.4964, 0.5855], ["N", 0.4995, 0.832, 0.5839], ["N", 0.5011, 0.3339, 0.5827], ["N", 0.663, 0.665, 0.5871], ["N", 0.8325, 0.9974, 0.5842], ["N", 0.6646, 0.1658, 0.5839], ["N", 0.8332, 0.4977, 0.5857], ["N", 0.9981, 0.834, 0.5843], ["N", 0.9982, 0.3295, 0.5847], ["Ga", 0.1663, 0.6657, 0.5439], ["Ga", 0.3337, 0.999, 0.5429], ["Ga", 0.1655, 0.1669, 0.5433], ["Ga", 0.3326, 0.4991, 0.5439], ["Ga", 0.4993, 0.8328, 0.5431], ["Ga", 0.5003, 0.334, 0.5422], ["Ga", 0.6642, 0.6665, 0.5432], ["Ga", 0.8339, 0.9997, 0.5432], ["Ga", 0.6662, 0.1662, 0.5427], ["Ga", 0.8344, 0.4983, 0.5431], ["Ga", 0.0016, 0.8357, 0.5427], ["Ga", 0.0006, 0.3334, 0.5435], ["N", 0.0, 0.5, 0.5294], ["N", 0.1667, 0.8333, 0.5294], ["N", 0.0, 0.0, 0.5294], ["N", 0.1667, 0.3333, 0.5294], ["N", 0.3333, 0.6667, 0.5294], ["N", 0.3333, 0.1667, 0.5294], ["N", 0.5, 0.5, 0.5294], ["N", 0.6667, 0.8333, 0.5294], ["N", 0.5, 0.0, 0.5294], ["N", 0.6667, 0.3333, 0.5294], ["N", 0.8333, 0.6667, 0.5294], ["N", 0.8333, 0.1667, 0.5294], ["Ga", 0.0, 0.5, 0.4876], ["Ga", 0.1667, 0.8333, 0.4876], ["Ga", 0.0, 0.0, 0.4876], ["Ga", 0.1667, 0.3333, 0.4876], ["Ga", 0.3333, 0.6667, 0.4876], ["Ga", 0.3333, 0.1667, 0.4876], ["Ga", 0.5, 0.5, 0.4876], ["Ga", 0.6667, 0.8333, 0.4876], ["Ga", 0.5, 0.0, 0.4876], ["Ga", 0.6667, 0.3333, 0.4876], ["Ga", 0.8333, 0.6667, 0.4876], ["Ga", 0.8333, 0.1667, 0.4876], ["N", 0.1667, 0.6667, 0.474], ["N", 0.3333, 1.0, 0.474], ["N", 0.1667, 0.1667, 0.474], ["N", 0.3333, 0.5, 0.474], ["N", 0.5, 0.8333, 0.474], ["N", 0.5, 0.3333, 0.474], ["N", 0.6667, 0.6667, 0.474], ["N", 0.8333, 1.0, 0.474], ["N", 0.6667, 0.1667, 0.474], ["N", 0.8333, 0.5, 0.474], ["N", 0.0, 0.8333, 0.474], ["N", 1.0, 0.3333, 0.474], ["Ga", 0.1667, 0.6667, 0.4322], ["Ga", 0.3333, 1.0, 0.4322], ["Ga", 0.1667, 0.1667, 0.4322], ["Ga", 0.3333, 0.5, 0.4322], ["Ga", 0.5, 0.8333, 0.4322], ["Ga", 0.5, 0.3333, 0.4322], ["Ga", 0.6667, 0.6667, 0.4322], ["Ga", 0.8333, 1.0, 0.4322], ["Ga", 0.6667, 0.1667, 0.4322], ["Ga", 0.8333, 0.5, 0.4322], ["Ga", 0.0, 0.8333, 0.4322], ["Ga", 1.0, 0.3333, 0.4322], ["N", 0.0, 0.5, 0.4186], ["N", 0.1667, 0.8333, 0.4186], ["N", 0.0, 0.0, 0.4186], ["N", 0.1667, 0.3333, 0.4186], ["N", 0.3333, 0.6667, 0.4186], ["N", 0.3333, 0.1667, 0.4186], ["N", 0.5, 0.5, 0.4186], ["N", 0.6667, 0.8333, 0.4186], ["N", 0.5, 0.0, 0.4186], ["N", 0.6667, 0.3333, 0.4186], ["N", 0.8333, 0.6667, 0.4186], ["N", 0.8333, 0.1667, 0.4186], ["Ga", 0.0, 0.5, 0.3768], ["Ga", 0.1667, 0.8333, 0.3768], ["Ga", 0.0, 0.0, 0.3768], ["Ga", 0.1667, 0.3333, 0.3768], ["Ga", 0.3333, 0.6667, 0.3768], ["Ga", 0.3333, 0.1667, 0.3768], ["Ga", 0.5, 0.5, 0.3768], ["Ga", 0.6667, 0.8333, 0.3768], ["Ga", 0.5, 0.0, 0.3768], ["Ga", 0.6667, 0.3333, 0.3768], ["Ga", 0.8333, 0.6667, 0.3768], ["Ga", 0.8333, 0.1667, 0.3768], ["N", 0.1667, 0.6667, 0.3632], ["N", 0.3333, 1.0, 0.3632], ["N", 0.1667, 0.1667, 0.3632], ["N", 0.3333, 0.5, 0.3632], ["N", 0.5, 0.8333, 0.3632], ["N", 0.5, 0.3333, 0.3632], ["N", 0.6667, 0.6667, 0.3632], ["N", 0.8333, 1.0, 0.3632], ["N", 0.6667, 0.1667, 0.3632], ["N", 0.8333, 0.5, 0.3632], ["N", 0.0, 0.8333, 0.3632], ["N", 1.0, 0.3333, 0.3632], ["H", 0.3333, 1.0, 0.3414], ["H", 0.1667, 0.1667, 0.3414], ["H", 0.3333, 0.5, 0.3414], ["H", 0.5, 0.8333, 0.3414], ["H", 0.6667, 0.6667, 0.3414], ["H", 0.6667, 0.1667, 0.3414], ["H", 0.8333, 0.5, 0.3414], ["H", 0.0, 0.8333, 0.3414], ["H", 1.0, 0.3333, 0.3414], ["Ga", 0.0048, 0.5055, 0.0027], ["Ga", 0.1668, 0.8333, 0.0013], ["Ga", 0.0101, 0.001, 0.9978], ["Ga", 0.1584, 0.3295, 0.9985], ["Ga", 0.3343, 0.6675, 0.0024], ["Ga", 0.3387, 0.1734, 0.0022], ["Ga", 0.5019, 0.5005, 0.0005], ["Ga", 0.6689, 0.8399, 0.0016], ["Ga", 0.4995, 0.0011, 0.0011], ["Ga", 0.6673, 0.3352, 0.0007], ["Ga", 0.8378, 0.6676, 0.9962], ["Ga", 0.8344, 0.1683, 0.9998], ["N", 0.1702, 0.6695, 0.0162], ["N", 0.3341, 0.0028, 0.0134], ["N", 0.1699, 0.1708, 0.0134], ["N", 0.3308, 0.4962, 0.0123], ["N", 0.5006, 0.8344, 0.0147], ["N", 0.5048, 0.338, 0.0156], ["N", 0.6696, 0.6707, 0.0119], ["N", 0.8414, 0.0043, 0.013], ["N", 0.6666, 0.1687, 0.014], ["N", 0.8344, 0.5017, 0.013], ["N", 1.0, 0.8307, 0.0137], ["N", 0.9973, 0.3349, 0.0142], ["Ga", 0.167, 0.6673, 0.0567], ["Ga", 0.3333, 0.0001, 0.0555], ["Ga", 0.1663, 0.1669, 0.055], ["Ga", 0.3324, 0.4984, 0.0549], ["Ga", 0.5002, 0.8335, 0.056], ["Ga", 0.501, 0.334, 0.0562], ["Ga", 0.6681, 0.6673, 0.0545], ["Ga", 0.8356, 0.0012, 0.0549], ["Ga", 0.667, 0.1675, 0.0554], ["Ga", 0.8331, 0.5009, 0.055], ["Ga", 0.9992, 0.8326, 0.0549], ["Ga", 0.9995, 0.3332, 0.0556], ["N", 0.0, 0.5, 0.069], ["N", 0.1667, 0.8333, 0.069], ["N", 0.0, 0.0, 0.069], ["N", 0.1667, 0.3333, 0.069], ["N", 0.3333, 0.6667, 0.069], ["N", 0.3333, 0.1667, 0.069], ["N", 0.5, 0.5, 0.069], ["N", 0.6667, 0.8333, 0.069], ["N", 0.5, 0.0, 0.069], ["N", 0.6667, 0.3333, 0.069], ["N", 0.8333, 0.6667, 0.069], ["N", 0.8333, 0.1667, 0.069], ["Ga", 0.0, 0.5, 0.1108], ["Ga", 0.1667, 0.8333, 0.1108], ["Ga", 0.0, 0.0, 0.1108], ["Ga", 0.1667, 0.3333, 0.1108], ["Ga", 0.3333, 0.6667, 0.1108], ["Ga", 0.3333, 0.1667, 0.1108], ["Ga", 0.5, 0.5, 0.1108], ["Ga", 0.6667, 0.8333, 0.1108], ["Ga", 0.5, 0.0, 0.1108], ["Ga", 0.6667, 0.3333, 0.1108], ["Ga", 0.8333, 0.6667, 0.1108], ["Ga", 0.8333, 0.1667, 0.1108], ["N", 0.1667, 0.6667, 0.1244], ["N", 0.3333, 1.0, 0.1244], ["N", 0.1667, 0.1667, 0.1244], ["N", 0.3333, 0.5, 0.1244], ["N", 0.5, 0.8333, 0.1244], ["N", 0.5, 0.3333, 0.1244], ["N", 0.6667, 0.6667, 0.1244], ["N", 0.8333, 1.0, 0.1244], ["N", 0.6667, 0.1667, 0.1244], ["N", 0.8333, 0.5, 0.1244], ["N", 0.0, 0.8333, 0.1244], ["N", 1.0, 0.3333, 0.1244], ["Ga", 0.1667, 0.6667, 0.1662], ["Ga", 0.3333, 1.0, 0.1662], ["Ga", 0.1667, 0.1667, 0.1662], ["Ga", 0.3333, 0.5, 0.1662], ["Ga", 0.5, 0.8333, 0.1662], ["Ga", 0.5, 0.3333, 0.1662], ["Ga", 0.6667, 0.6667, 0.1662], ["Ga", 0.8333, 1.0, 0.1662], ["Ga", 0.6667, 0.1667, 0.1662], ["Ga", 0.8333, 0.5, 0.1662], ["Ga", 0.0, 0.8333, 0.1662], ["Ga", 1.0, 0.3333, 0.1662], ["N", 0.0, 0.5, 0.1798], ["N", 0.1667, 0.8333, 0.1798], ["N", 0.0, 0.0, 0.1798], ["N", 0.1667, 0.3333, 0.1798], ["N", 0.3333, 0.6667, 0.1798], ["N", 0.3333, 0.1667, 0.1798], ["N", 0.5, 0.5, 0.1798], ["N", 0.6667, 0.8333, 0.1798], ["N", 0.5, 0.0, 0.1798], ["N", 0.6667, 0.3333, 0.1798], ["N", 0.8333, 0.6667, 0.1798], ["N", 0.8333, 0.1667, 0.1798], ["Ga", 0.0, 0.5, 0.2216], ["Ga", 0.1667, 0.8333, 0.2216], ["Ga", 0.0, 0.0, 0.2216], ["Ga", 0.1667, 0.3333, 0.2216], ["Ga", 0.3333, 0.6667, 0.2216], ["Ga", 0.3333, 0.1667, 0.2216], ["Ga", 0.5, 0.5, 0.2216], ["Ga", 0.6667, 0.8333, 0.2216], ["Ga", 0.5, 0.0, 0.2216], ["Ga", 0.6667, 0.3333, 0.2216], ["Ga", 0.8333, 0.6667, 0.2216], ["Ga", 0.8333, 0.1667, 0.2216], ["N", 0.1667, 0.6667, 0.2352], ["N", 0.3333, 1.0, 0.2352], ["N", 0.1667, 0.1667, 0.2352], ["N", 0.3333, 0.5, 0.2352], ["N", 0.5, 0.8333, 0.2352], ["N", 0.5, 0.3333, 0.2352], ["N", 0.6667, 0.6667, 0.2352], ["N", 0.8333, 1.0, 0.2352], ["N", 0.6667, 0.1667, 0.2352], ["N", 0.8333, 0.5, 0.2352], ["N", 0.0, 0.8333, 0.2352], ["N", 1.0, 0.3333, 0.2352], ["H", 0.3333, 1.0, 0.257], ["H", 0.1667, 0.1667, 0.257], ["H", 0.3333, 0.5, 0.257], ["H", 0.5, 0.8333, 0.257], ["H", 0.6667, 0.6667, 0.257], ["H", 0.6667, 0.1667, 0.257], ["H", 0.8333, 0.5, 0.257], ["H", 0.0, 0.8333, 0.257], ["H", 1.0, 0.3333, 0.257], ["O", 0.9524, 0.6144, 0.7041], ["O", 0.9943, 0.524, 0.8706], ["La", 0.178, 0.6734, 0.6623], ["O", 0.0496, 0.1711, 0.8556], ["P", 0.511, 0.3444, 0.9495], ["O", 0.7955, 0.1361, 0.6359], ["O", 0.6124, 0.8697, 0.7827], ["La", 0.2503, 0.0591, 0.7785], ["O", 0.0305, 0.9463, 0.715], ["O", 0.5591, 0.5617, 0.7656], ["P", 0.9808, 0.8482, 0.8738], ["O", 0.0739, 0.8224, 0.7841], ["O", 0.405, 0.6371, 0.9057], ["O", 0.5381, 0.4482, 0.8113], ["P", 0.1856, 0.4769, 0.8019], ["O", 0.9262, 0.1079, 0.7203], ["O", 0.7177, 0.4614, 0.7741], ["O", 0.0879, 0.4858, 0.7027], ["O", 0.872, 0.8906, 0.8793], ["La", 0.1207, 0.7158, 0.822], ["La", 0.2571, 0.587, 0.7412], ["O", 0.6468, 0.6559, 0.9089], ["O", 0.9624, 0.1127, 0.9206], ["O", 0.6701, 0.8806, 0.9619], ["P", 0.7641, 0.9329, 0.7949], ["O", 0.8017, 0.452, 0.8325], ["La", 0.5904, 0.2667, 0.7226], ["O", 0.6472, 0.3481, 0.9605], ["O", 0.1925, 0.7745, 0.7373], ["P", 0.6621, 0.0023, 0.6488], ["O", 0.1898, 0.8068, 0.963], ["O", 0.4921, 0.3262, 0.9179], ["O", 0.8451, 0.272, 0.8548], ["O", 0.8453, 0.6638, 0.9574], ["P", 0.4781, 0.0468, 0.8311], ["O", 0.0431, 0.9839, 0.9608], ["O", 0.0436, 0.5455, 0.9635], ["La", 0.2273, 0.1013, 0.9213], ["O", 0.2899, 0.7006, 0.8547], ["O", 0.3438, 0.9475, 0.8144], ["P", 0.4962, 0.3127, 0.6479], ["O", 0.3639, 0.184, 0.6339], ["O", 0.6912, 0.1665, 0.7506], ["O", 0.4872, 0.5473, 0.8659], ["P", 0.0493, 0.2662, 0.93], ["O", 0.5702, 0.1803, 0.8141], ["La", 0.4051, 0.8722, 0.8921], ["O", 0.1969, 0.3267, 0.9173], ["O", 0.3397, 0.6746, 0.637], ["P", 0.0604, 0.0983, 0.7216], ["O", 0.1476, 0.191, 0.6963], ["P", 0.5704, 0.4354, 0.7804], ["O", 0.2623, 0.4558, 0.8268], ["La", 0.1955, 0.4739, 0.8779], ["O", 0.9886, 0.3552, 0.9185], ["O", 0.3819, 0.2102, 0.9633], ["O", 0.2922, 0.2443, 0.8714], ["P", 0.6539, 0.0072, 0.9497], ["O", 0.171, 0.3969, 0.7749], ["O", 0.465, 0.298, 0.7661], ["La", 0.8425, 0.8535, 0.9321], ["O", 0.0685, 0.275, 0.9633], ["O", 0.9635, 0.7621, 0.8482], ["O", 0.1258, 0.9954, 0.8701], ["P", 0.1693, 0.1429, 0.853], ["O", 0.152, 0.8375, 0.6367], ["O", 0.1487, 0.3137, 0.6383], ["O", 0.8277, 0.3488, 0.7024], ["O", 0.6773, 0.0196, 0.6808], ["La", 0.8058, 0.2959, 0.7897], ["O", 0.9622, 0.4858, 0.7473], ["La", 0.899, 0.5347, 0.9216], ["O", 0.745, 0.3962, 0.8838], ["O", 0.3091, 0.6614, 0.963], ["O", 0.5167, 0.9902, 0.9619], ["O", 0.3764, 0.0344, 0.7363], ["O", 0.0463, 0.4636, 0.8116], ["O", 0.5522, 0.9645, 0.84], ["O", 0.0004, 0.4772, 0.6396], ["La", 0.6876, 0.9666, 0.7323], ["O", 0.2868, 0.9019, 0.6908], ["La", 0.4852, 0.7105, 0.8254], ["O", 0.4433, 0.5738, 0.7211], ["La", 0.9915, 0.266, 0.6696], ["O", 0.4431, 0.0931, 0.8596], ["O", 0.0025, 0.004, 0.6387], ["La", 0.9289, 0.738, 0.7459], ["O", 0.4972, 0.4474, 0.6385], ["P", 0.8496, 0.4107, 0.8594], ["O", 0.7457, 0.8527, 0.8233], ["O", 0.6316, 0.4994, 0.7196], ["La", 0.7954, 0.0393, 0.8588], ["La", 0.1718, 0.0225, 0.6663], ["O", 0.477, 0.2785, 0.6792], ["O", 0.506, 0.4719, 0.9615], ["P", 0.1852, 0.6736, 0.9519], ["P", 0.5828, 0.5952, 0.731], ["O", 0.1709, 0.663, 0.9198], ["O", 0.7009, 0.7458, 0.729], ["O", 0.5319, 0.0035, 0.6372], ["O", 0.3229, 0.9835, 0.9142], ["O", 0.2108, 0.1286, 0.8234], ["O", 0.8183, 0.0867, 0.8047], ["O", 0.8557, 0.9211, 0.7725], ["O", 0.1387, 0.1433, 0.7496], ["O", 0.7789, 0.1422, 0.9614], ["P", 0.5369, 0.6586, 0.8902], ["P", 0.95, 0.4819, 0.7144], ["O", 0.9957, 0.7873, 0.9023], ["O", 0.65, 0.9961, 0.9177], ["O", 0.6664, 0.873, 0.6378], ["O", 0.2788, 0.6381, 0.793], ["P", 0.3218, 0.8906, 0.7219], ["La", 0.5343, 0.3496, 0.8567], ["O", 0.4296, 0.8399, 0.7239], ["O", 0.6301, 0.3184, 0.6364], ["O", 0.5919, 0.8001, 0.874]]}, "definitions": "The barrier for holes is the channel's valence edge less the insulator's, and that for electrons is the insulator's conduction edge less the channel's. By our own rule, the glass's valence edge passes over one filled level for every 20 anions, which in oxides usually puts it 0.2 to 0.7 eV under the highest, and with nitrogen can put it further. Its conduction edge passes over up to as many empty levels that are spread over fewer than ten atoms.", "run_times": ["r²SCAN and HSE06 on the channel's crystal (4 atoms): 11 s on 16 vCPUs (Intel Xeon).", "melt, quench and vibrations of the glass with PET-MAD, 6 runs (102 atoms): 2,076 to 2,611 s each on 4 vCPUs (AMD EPYC).", "r²SCAN relaxation of the glass in the DFT code, 6 runs (102 atoms): 250 to 768 s each on 16 vCPUs (AMD EPYC, Intel Xeon).", "levels of the glass in the DFT code, once with HSE06 and twice with dielectric-dependent PBE0, 6 runs (102 atoms): 249 to 305 s each on 16 vCPUs (AMD EPYC).", "melt and quench of the insulator on the channel with PET-MAD, 10 runs (285 atoms): 824 to 2,531 s each on 16 vCPUs (AMD EPYC, Intel Xeon).", "r²SCAN relaxation of the stack in the DFT code, 10 runs (375 atoms): 431 to 1,050 s each on 16 vCPUs (AMD EPYC, Intel Xeon)."]}